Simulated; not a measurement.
{"formula": "Al2Si2O7", "space_group": "C2/m", "property": "point defect", "of": {"defect": "Ti on Al's site"}, "method": {"name": "r²SCAN supercell at one k-point, searched from several starting structures in PBEsol, relaxed in VASP, given its energies by single points in our DFT code, corrected for its size, and set against HSE06's band edges", "program": "VASP 6.6.1 for the supercells' structures, with our DFT code for their energies, our DFT code for the band edges and the permittivity, and pydefect 0.10.1 for the correction", "known_error": "Twenty-nine levels of Ti to Cu, nearly all in tetrahedral semiconductors, were 0.2 eV from measured ones on average, but both in gaps of over 3.5 eV were 0.8 too high; formation energies were 0.5 eV off for Schottky and Frenkel pairs, nearly all in halides, and a like calculation of neutral oxygen vacancies was 0.8 eV off. All those tests but the oxygen vacancies' had VASP's energies for the supercells, and not our DFT code's. The cells weren't relaxed again in our DFT code, which would usually change the energies only slightly. A capture's relaxation and emission peak are more sensitive to that."}, "notes": ["Charges from +1 to −3 were calculated, in a supercell of 88 atoms whose images lie 9.7 Å apart. There, at one mean-value k-point, away from Γ, VASP relaxed 23 defect structures with PBEsol, and then, with r²SCAN, the best at each charge that the defect held. A relaxation stops, often at its first step in the second functional, once it is predicted to gain under 4 meV more in the first or 8 meV in the second, and that gain is counted. One that runs out of steps may have up to 50 meV left. The size correction (after Kumagai and Oba) uses a static permittivity of 7.7 to 18.7 by axis.", "Each charge's spin was chosen at a k-point that splits degenerate levels, and in PBEsol unless another came close there, so a higher one may be the true one. Only the nearest neighbours are listed, so longer bonds may be left out. HSE06 often makes so wide a gap too narrow, by a few tenths of an eV or, in the widest, by over 2 eV, so levels may lie further from one edge or both than is given, and one just inside the true gap may be missed. The edges' error also passes into the formation energies of charged states, and of those with a shallow or localised carrier.", "The remaining notes are on the crystal's structure and ground state.", "The gap in r²SCAN is typically 20 to 30% too narrow, by our tests."], "caution": "Some of these results are doubtful; see the notes after them.", "structure": {"cell": {"a": 6.014, "b": 7.963, "c": 4.63, "beta": 104.07}, "sites": [["Al", "4g", 0, 0.3137, 0], ["Si", "4i", 0.233, 0, 0.4004], ["O", "2c", 0, 0, 0.5], ["O", "4i", 0.413, 0, 0.7333], ["O", "8j", 0.2307, 0.1702, 0.2038]], "relaxed_in": "r²SCAN", "starting_structure": "a calculated one from the Open Quantum Materials Database"}, "values": {"host_band_gap_eV": 7.29, "stable_charges": [1, 0, -1, -3], "transition_levels": [{"charges": "+1/0", "above_valence_band_eV": 3.22, "below_conduction_band_eV": 4.07}, {"charges": "0/-1", "above_valence_band_eV": 5.78, "below_conduction_band_eV": 1.51}, {"charges": "-1/-3", "above_valence_band_eV": 6.79, "below_conduction_band_eV": 0.5}], "formation_energy_with_fermi_level_at_valence_band_top_eV": {"+1": -4.0, "0": -0.78, "-1": 5.0, "-2": 12.29, "-3": null}, "formation_energy_with_fermi_level_in_mid_gap_eV": -0.78, "growth_for_these_energies": {"favours_the_defect": "most", "chemical_potentials_from_elements_at_0_K_eV": {"Ti": -1.32, "Al": -1.7}, "in_equilibrium_with": ["the phases into which the crystal would decompose, in its place", "solid SiO₂ from the Materials Project", "solid Al₂SiO₅ from the Materials Project", "solid Ti₂O₃ from the Materials Project"]}, "unpaired_electrons": {"+1": 0, "0": 1, "-1": 2, "-3": 2}, "capture_of_a_carrier": {"charge_before": 1, "captures": "electron", "zero_phonon_line_eV": 4.07, "relaxation_energy_eV": 1.93, "mean_phonon_energy_meV": 69, "huang_rhys_factor": null, "classical_barrier_to_nonradiative_capture_eV": null, "emission_peak_if_radiative_eV": 2.14, "emission_width_at_300_K_eV": 0.92}}, "ground_state": {"method": "r²SCAN", "program": "our DFT code", "energy_above_hull_meV_per_atom": 81, "magnetic_order": "none"}, "notes_on_the_results": {"notes": ["The perfect crystal gains by a distortion that a defect or a carrier set off in another calculation, so it is probably unstable at 0 K, and these numbers are for the undistorted form.", "Its formation energy is below zero at every Fermi level, so either the crystal takes up this defect in bulk, or a competing phase that would limit it isn't listed.", "Aligned by the mean electrostatic potential, HSE06's valence-band top lies 0.89 eV below r²SCAN's, and its conduction-band bottom 0.18 eV above r²SCAN's, whose gap is 6.23 eV with the supercell's settings. Unless it is said below, a deep level stays put while those edges move, so its depth changes by that edge's shift.", "The formation energies and levels are from single points in our DFT code with r²SCAN, at the same k-point, on the structures that VASP relaxed: the perfect cell's and the defect's at charges of +1, 0, −1, −2 and −3. The elements' energies are our DFT code's too, as the chemical potentials are. The structures, the spins, the orbitals that decide which states count and the relaxation that follows a capture are VASP's. So are r²SCAN's own gap and band edges above, and the energy by which the perfect crystal traps a carrier, which therefore compares only roughly with the energies here.", "The level (−1/−3) takes more than one electron at once (negative U), and there the charge −2 lies 0.50 eV higher.", "At a charge of +1, it has 6 O at 1.89 to 2.08 Å, where Al had 6 O at 1.87 to 2.07 Å. At a charge of 0, with one unpaired electron and 97% of the atoms' spin on one Ti, it has 7 O at 2.02 to 2.41 Å, where Al had 6 O at 1.87 to 2.07 Å, and 5 O atoms have moved 0.6 to 0.8 Å off their sites. At a charge of −1, with two unpaired electrons and 97% of the atoms' spin on one Ti, it has 7 O at 2.09 to 2.52 Å, where Al had 6 O at 1.87 to 2.07 Å, and lies 0.3 Å off the site, and 5 O atoms have moved 0.6 to 0.8 Å off their sites. At a charge of −3, with two unpaired electrons and 92% of the atoms' spin on one Ti, it has 6 O at 2.07 to 2.35 Å and 1 Si at 2.39 Å, where Al had 6 O at 1.87 to 2.07 Å, and lies 0.3 Å off the site, and one Si atom has moved 0.9 Å towards the defect's site.", "These energies put the crystal 81 meV per atom above its competing phases of other formulas, so it is taken as level with them, which narrows the chemical potentials' range or fixes them.", "At a charge of +1 the defect can capture an electron from the conduction-band bottom, which frees 4.07 eV. The atoms then move, by 9.6 amu^½ Å in mass-weighted distance, and give 1.93 eV to phonons, so the emission peaks at 2.14 eV. Of that relaxation, 0.53 eV is the correction for the cell's size, mostly for the ions' polarisation beyond it. The motion and its forces are only those within the cell. By the forces that set off that motion, the phonons' mean energy is 69 meV. That makes the band 0.86 eV wide at half its height in the cold, and 0.92 eV at 300 K. The classical barrier to capture and the Huang–Rhys factor are too sensitive to the small forces that were left on the initial structure to be given. Any error in HSE06's gap passes into these energies. Stiff modes rule the phonons' mean energy, and far softer ones the atoms' motion, so a Huang–Rhys factor made from that energy couldn't be trusted. This isn't the light of a transition within Ti's own d or f shells, which wasn't calculated. The electron is taken from its band's edge, though by this method it first traps itself in this crystal, by perhaps 0.16 eV, which would lower the zero-phonon line by as much. In our tests in GaN, this method's emission peaks were 0.15 to 0.9 eV too low.", "At a charge of −2 at least one starting structure didn't settle, or rearranged the whole cell, and is left out. Where Ti has a partly filled d or f shell, its levels are less sure, since r²SCAN misplaces such a shell.", "O₂ is taken as no richer than at 1000 K and 1 bar, and all else is at 0 K. With the Fermi level less than 4.00 eV above the valence-band top, or near enough to the conduction-band bottom, its energy is below zero, so it would form until it had pushed the Fermi level back. No growth is in equilibrium with so unstable a crystal. Its own atoms' chemical potentials are on average 0.08 eV higher than those that are used, and one element's may be many times that, which would shift the formation energies, but not the levels.", "At one or more charges, the potentials at the distant atoms, on which the correction for the supercell's size is aligned, disagree among themselves. So that correction is unusually uncertain there, and the values that it's likeliest to spoil aren't given.", "The remaining notes are on the crystal's structure and ground state.", "Another structure of this formula, one from the Materials Project in space group C2/c, lies 73 meV per atom below the crystal."]}, "run_times": {"this_property": ["Our DFT code, r²SCAN single point (11 atoms, 80 k-points): 5 s on 4 vCPUs (AMD EPYC).", "Our DFT code, HSE06 single point with band energies (11 atoms, 48 k-points, bands at 1 k-point): 17 s on 16 vCPUs (AMD EPYC).", "Our DFT code, r²SCAN single point with band energies (11 atoms, 192 k-points, bands at 4 k-points): 8 s on 4 vCPUs (AMD EPYC).", "Our DFT code, r²SCAN DFPT Γ-point phonons, permittivity and Born charges with their ground state (11 atoms, 80 k-points, further k-points of its own for the field's response): 12 s on 16 vCPUs (AMD EPYC).", "pydefect, finite-size charge corrections, 25 runs: 2 to 3 s each on 4 vCPUs, summing to 60 s.", "Our DFT code, r²SCAN single point, 6 runs (88 atoms, 1 k-point): from 17 s (charged cell) to 47 s (spin-polarised, charged cell) on 4 vCPUs (Intel Xeon), summing to 3.2 min.", "Its runs, timed or not, include those on the perfect crystal, and any on an element, but not those behind its hull of competing phases."]}}